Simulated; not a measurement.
{"formula": "MgF2", "space_group": "P4_2/mnm", "property": "the elastic constants, and the bulk, shear and Young's moduli", "method": {"name": "small strains, starting from the crystal as relaxed in vdW-DF-cx", "program": "VASP 6.6.1", "run_in": "vdW-DF-cx", "as_run": ["VASP strained the relaxed crystal, in vdW-DF-cx."], "in_general": "The cell is strained slightly along each independent direction, its atoms are relaxed, and the elastic constants are read from the stresses, in the ground state's own method and magnetic order. The moduli are Hill's means for a dense polycrystal at 0 K. They say how a perfect crystal gives at first, and nothing of when it yields or breaks. Our DFT code, VASP or ABINIT gives the forces and stresses, and our own scripts fit the constants to them. Outside our DFT code they also relax the atoms, and they correct VASP's stress for its cutoff."}, "notes": ["VASP strained the relaxed crystal, in vdW-DF-cx."], "structure": {"cell": {"a": 4.666, "c": 3.08}, "sites": [["Mg", "2a", 0, 0, 0], ["F", "4f", 0.3032, 0.3032, 0]], "relaxed_in": "vdW-DF-cx", "starting_structure": "a measured one from the Crystallography Open Database"}, "values": {"bulk_modulus_in_GPa": 93, "shear_modulus_in_GPa": 50, "Young's_modulus_in_GPa": 128}, "notes_on_the_results": {"notes": ["Elastic constants in GPa (atoms relaxed under strains of about 1%, x along a and y in the plane of a and b): C₁₁ = 127, C₁₂ = 82.7, C₁₃ = 56.9, C₃₃ = 191, C₄₄ = 52.0, C₆₆ = 91.6.", "A polycrystal, by Hill's mean: bulk modulus 92.6 GPa, shear modulus 50.3 GPa, Young's modulus 128 GPa, Poisson's ratio 0.27."]}, "run_times": {"this_calculation": ["The learned potential PET-OMat, finite-difference Hessian to precondition DFT's relaxation, 4 runs (6 atoms): 9 to 10 s each on 4 vCPUs (AMD EPYC), summing to 37 s.", "VASP, vdW-DF-cx relaxation in a fixed cell for the elastic constants, 4 runs (6 atoms, 300 k-points): from 60 s (2 steps) to 3.0 min (4 steps) on 16 vCPUs (AMD EPYC), summing to 7.4 min.", "Together these used 2.0 vCPU-hours."]}}